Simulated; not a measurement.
{"formula": "Ag2S3", "space_group": "Fdd2", "property": "Seebeck coefficient against doping and temperature", "of": {"carriers": "electrons"}, "method": {"name": "Boltzmann equation at a constant relaxation time, on HSE06's bands with spin–orbit coupling, as our own script fitted them to its levels and r²SCAN's", "program": "The DFT code and BoltzTraP2 26.3.1", "known_error": "In our tests on 16 doped crystals with gaps under 1 eV in r²SCAN, it missed 66 measured coefficients by 20 μV/K in the median, and nine in ten by under 70. Our checks add no k-points between the lines that a note describes, so a value can occasionally be off by several times what they show, above all where many bands cross near an edge, as in a supercell."}, "notes": ["Each mass is that of one parabolic band with as many electrons and the same conductivity or Seebeck coefficient.", "The values without an axis are for grains of all orientations side by side.", "While one sign of carrier conducts, the coefficient depends on how the relaxation time changes with energy, and not on its length. The second set of values has scattering in proportion to the density of states, which in doped crystals missed measurements by more, nearly always falling short, and sometimes had the wrong sign.", "Doping only moves the Fermi level in the static crystal's bands, which is crude at 10²¹ per cm³. Phonon drag and polarons are left out, and whether the crystal can be so doped or so heated isn't calculated.", "The remaining notes are on the crystal's structure and ground state.", "r²SCAN+rVV10 puts Cu's and Ag's filled d levels too high, so such a compound's gap is typically 0.6 to 1.1 eV too narrow, and can close."], "values": {"net_doping_per_cm3": [1e+18, 1e+19, 1e+20, 1e+21], "seebeck_coefficient_microvolt_per_K": {"300 K": [-523, -328, -158, -62], "600 K": [-646, -449, -261, -112], "900 K": [-715, -517, -322, -149]}, "seebeck_coefficient_with_scattering_by_density_of_states_microvolt_per_K": {"300 K": [-449, -254, -84, -3], "600 K": [-554, -357, -169, -36], "900 K": [-624, -426, -233, -77]}, "seebeck_coefficient_by_axis_microvolt_per_K": {"a": {"300 K": [-515, -320, -150, -45], "600 K": [-629, -432, -243, -94], "900 K": [-695, -497, -303, -131]}, "b": {"300 K": [-526, -331, -154, -62], "600 K": [-641, -444, -254, -103], "900 K": [-702, -504, -309, -132]}, "c": {"300 K": [-544, -351, -197, -89], "600 K": [-703, -505, -316, -150], "900 K": [-770, -572, -376, -192]}}, "conductivity_over_relaxation_time_1e18_per_ohm_m_s": {"300 K": [0.042, 0.42, 3.8, 26], "600 K": [0.032, 0.32, 3.0, 23], "900 K": [0.025, 0.25, 2.4, 20]}, "conductivity_over_relaxation_time_by_axis_1e18_per_ohm_m_s": {"a": {"300 K": [0.062, 0.61, 5.3, 30], "600 K": [0.043, 0.42, 4.0, 26], "900 K": [0.031, 0.3, 2.9, 22]}, "b": {"300 K": [0.048, 0.48, 4.5, 29], "600 K": [0.036, 0.36, 3.4, 25], "900 K": [0.027, 0.27, 2.6, 21]}, "c": {"300 K": [0.016, 0.15, 1.5, 19], "600 K": [0.017, 0.17, 1.7, 18], "900 K": [0.017, 0.17, 1.7, 17]}}, "undoped_seebeck_coefficient_microvolt_per_K": {"900 K": 221}, "undoped_seebeck_coefficient_with_scattering_by_density_of_states_microvolt_per_K": {"900 K": 770}, "undoped_seebeck_coefficient_by_axis_microvolt_per_K": {"a": {"900 K": 370}, "b": {"900 K": null}, "c": {"900 K": 210}}, "undoped_conductivity_over_relaxation_time_1e18_per_ohm_m_s": {"900 K": 0.00017}, "undoped_conductivity_over_relaxation_time_by_axis_1e18_per_ohm_m_s": {"a": {"900 K": 0.00024}, "b": {"900 K": 0.00014}, "c": {"900 K": 0.00011}}, "undoped_carriers_of_each_sign_per_cm3": {"900 K": 2500000000000000.0}, "fermi_level_above_the_conduction_band_bottom_eV": {"300 K": [-0.09, -0.03, 0.05, 0.19], "600 K": [-0.25, -0.13, -0.01, 0.17], "900 K": [-0.45, -0.27, -0.09, 0.13]}, "conductivity_mass_in_electron_masses": {"300 K": [0.67, 0.68, 0.75, 1.1], "600 K": [0.88, 0.89, 0.93, 1.2], "900 K": [1.1, 1.1, 1.2, 1.4]}, "seebeck_mass_in_electron_masses": {"300 K": [1.3, 1.3, 1.4, 2.1], "600 K": [1.6, 1.6, 1.7, 2.1], "900 K": [1.9, 1.9, 1.9, 2.0]}, "highest_power_factor_over_relaxation_time_1e10_W_per_m_K2_s": {"300 K": 11, "600 K": 30, "900 K": 44}, "doping_at_that_power_factor_per_cm3": {"300 K": 5e+20, "600 K": 6e+20, "900 K": 8e+20}, "seebeck_coefficient_at_that_power_factor_microvolt_per_K": {"300 K": -86, "600 K": -139, "900 K": -162}, "with_a_coefficient_of_at_least_100_microvolt_per_K": {"highest_power_factor_over_relaxation_time_1e10_W_per_m_K2_s": {"300 K": 11}, "doping_at_that_power_factor_per_cm3": {"300 K": 3e+20}, "seebeck_coefficient_at_that_power_factor_microvolt_per_K": {"300 K": -101}}, "gap_of_these_bands_eV": 1.71}, "structure": {"cell": {"a": 12.162, "b": 16.744, "c": 4.385}, "sites": [["Ag", "16b", 0.049, 0.2071, 0], ["S", "8a", 0, 0, 0.3305], ["S", "16b", 0.1077, 0.0624, 0.0461]], "relaxed_in": "r²SCAN+rVV10", "starting_structure": "a calculated one from the Alexandria database"}, "ground_state": {"method": "r²SCAN+rVV10", "program": "dft", "energy_above_hull_meV_per_atom": 113, "magnetic_order": "none"}, "notes_on_the_results": {"notes": ["The bands are r²SCAN's, corrected by a fit to HSE06's own levels at 52 k-points. Near the edges the fit misses a point that is left out of it by about 7 meV, on average.", "The bands have a gap of 1.71 eV, against a gap of 1.00 eV in r²SCAN with spin–orbit coupling.", "Within 0.3 eV of their bottom, the conduction bands have minima at a point near k = (0, 0, 0.17) (2 valleys), at the zone-boundary point k = (1, 0, 0) (one valley, 0.08 eV higher), at the zone-boundary point k = (1, 0, 0) (one valley, 0.10 eV higher) and at a point near k = (0.52, 1, 0.23) (4 valleys, 0.21 eV higher). Here k is in the reciprocal axes of the conventional cell. Valleys with a barrier of under 15 meV between them count as one. Where two bands cross, the interpolation can make the crossing look like a valley.", "The sums count the calculated bands' states within 1.2 eV of the band edges, with BoltzTraP2's limit on the Fermi function's argument (fd._FD_XMAX) set to 60. For the second set, our script finds the mean squared velocity at each energy in bins of 0.005 meV, on up to eight randomly shifted k-meshes.", "BoltzTraP2 interpolated the bands from 627 k-points that symmetry leaves distinct, and misses further points near the edges by about 2 meV. The crystal's lattice planes lie up to 8.4 Å apart, so each k-point near a band edge was put on a line of 12 across the zone, at right angles to those planes. As a check, the sums were repeated with lines of half as many, and with a Fourier series that is smoother from one line to the next, each time with other random shifts. That changes the given tables of Seebeck coefficients and conductivities by 5% or less, with a coefficient's size taken as at least 86 μV/K and at most 500. Any that it changes by over 5%, or doesn't give, is null, as is an axis's coefficient wherever its conductivity is. So is any mass or power factor that rests on one, or itself changes by over 10%, or whose best doping isn't settled.", "The undoped values hang on the gap, and the coefficient above all on the assumption that electrons and holes have the same relaxation time. At 900 K they hold only for a perfect crystal, since a real one's defects can outnumber so few carriers. At 300 and 600 K so few carriers cross the gap that they aren't given.", "The highest power factor is sought among the dopings of 10¹⁷ to 10²¹ per cm³ that give the coefficient the carriers' own sign, and leave the Fermi level within 0.5 eV of the gap. At 300 K its coefficient is under 100 μV/K in size, so the carriers' own conduction of heat would leave a poor thermoelectric."]}, "run_times": {"this_property": ["r²SCAN single point, 2 runs (10 atoms): 8 s (48 k-points) and 15 s (180 k-points) on 4 vCPUs (AMD EPYC).", "r²SCAN single point with band energies, 4 runs (10 atoms, 48 k-points): from 8 s (bands at 17 k-points) to 19 s (bands at 60 k-points) on 4 vCPUs (AMD EPYC), summing to 46 s.", "r²SCAN+SOC single point with band energies, 6 runs (10 atoms, 48 k-points): from 8 s (bands at 10 k-points) to 30 s (bands at 115 k-points) on 16 vCPUs, summing to 90 s.", "Gaussian-process model of a hybrid's correction to the bands, 4 runs: 1 to 2 s each on 4 vCPUs (Intel Xeon), summing to 6 s.", "HSE06+SOC single point with band energies, 3 runs (10 atoms, 24 k-points, light settings): from 84 s (bands at 12 k-points) to 3.0 min (bands at 18 k-points) on 16 vCPUs (AMD EPYC), summing to 6.6 min.", "r²SCAN+SOC single point with band energies, 4 runs (10 atoms, 48 k-points): from 74 s (bands at 104 k-points) to 2.3 min (bands at 103 k-points) on 16 vCPUs (Intel Xeon), summing to 6.0 min.", "BoltzTraP2, band interpolation and Boltzmann transport, 3 runs (10 atoms, 14 bands): from 26 s (627 irreducible k-points) to 34 s (441 irreducible k-points) on 4 vCPUs (AMD EPYC), summing to 86 s.", "BoltzTraP2, band interpolation and search for valleys (10 atoms, 14 bands, 218 irreducible k-points): 7 s on 4 vCPUs (AMD EPYC).", "Together these used 3.9 vCPU-hours."]}}